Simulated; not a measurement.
{"formula": "GeVSe4", "space_group": "P2/m", "property": "orbital make-up of the electronic states", "method": {"name": "r²SCAN+rVV10, with Löwdin's projections of the states", "program": "our DFT code", "known_error": "In our tests on 61 crystals, our DFT code and VASP agreed within 0.05 eV on a centre and 1 point on a share nine times in ten, but another choice of orbitals often changes a share by 10 to 60% of itself, and typically moves a centre by 0.1 eV, or by 0.3 for an early metal's d and 0.7 for a metal's p."}, "notes": ["Our DFT code projects the states on free atoms' orbitals, made orthogonal by Löwdin's method, and our own script averages over energy, so counts and shares are approximate.", "A shell's centre is the mean energy of the middle 80% of its filled states, over all its element's atoms, and its marks are the means around their 10% and 90% points. Its count includes its share of the bonds, so a formally empty shell has one too.", "Energies are from the Fermi level, and states are counted down to −17 eV. A shell may have gaps between its marks, so its centre is a mean and needn't be a level. Weight in a distant band can pull a mark far out, and the centre too.", "Densities of states are of both spins, and are converged to about 5%, except beside narrow peaks and in dips. Those at the Fermi level are averaged over about 0.1 eV, so beside a steep edge they take in its tail.", "The rest of the states lies in shells that aren't named, such as most elements' outer s, or in no orbital, as between the atoms. Most metals' empty p shells aren't projected on, so their neighbours' counts and shares take in part of that weight.", "These states are calculated without spin–orbit coupling, which would split Se 4p.", "The remaining notes are on the crystal's structure and ground state.", "Without a U, r²SCAN+rVV10 can turn an insulating sulfide or selenide with moments into a metal, as r²SCAN did GaV₄S₈ in our tests, though most such metals had no gap in HSE06 either.", "r²SCAN+rVV10 can give a metal moments that are too large, or that the real one lacks, and can choose the wrong order."], "values": {"filled_shells": {"Ge 4s": {"electrons_per_atom": 1.4, "centre_eV": -8.77, "lower_mark_eV": -14.4, "upper_mark_eV": -3.7}, "Ge 4p": {"electrons_per_atom": 2.2, "centre_eV": null, "lower_mark_eV": null, "upper_mark_eV": -1.9}, "V 3d": {"electrons_per_atom": 3.7, "centre_eV": -1.96, "lower_mark_eV": -5.2, "upper_mark_eV": -0.3}, "Se 4p": {"electrons_per_atom": 4.4, "centre_eV": -2.64, "lower_mark_eV": -5.4, "upper_mark_eV": -0.7}}, "states_at_the_fermi_level_per_eV_per_atom": 0.52, "mean_states_per_eV_per_atom_in_ranges_from_the_fermi_level": {"−1.5 to 0 eV": 0.72, "−0.3 to 0 eV": 0.58, "0 to 0.3 eV": 0.45, "0 to 1.5 eV": 0.39}, "shares_at_the_fermi_level_percent": {"Se 4p": 48, "V 3d": 45, "Ge 4s": 2, "Ge 4p": 2, "the rest": 2}, "states_at_the_fermi_level_per_eV_per_atom_of_its_element": {"Ge 4s": 0.074, "Ge 4p": 0.062, "V 3d": 1.42, "Se 4p": 0.38}}, "structure": {"cell": {"a": 6.382, "b": 3.404, "c": 6.493, "beta": 109.28}, "sites": [["Ge", "1a", 0, 0, 0], ["V", "1e", 0.5, 0.5, 0], ["Se", "2m", 0.2511, 0, 0.7576], ["Se", "2n", 0.2631, 0.5, 0.2434]], "relaxed_in": "r²SCAN+rVV10", "starting_structure": "a calculated one from the Alexandria database"}, "ground_state": {"method": "r²SCAN+rVV10", "program": "our DFT code", "energy_above_hull_meV_per_atom": 96, "magnetic_order": "antiferromagnetic"}, "notes_on_the_results": {"notes": ["Part of Ge 4p lies far down, among the s bands, which pull its lower mark down to −13.3 eV, and can pull its centre too, which comes out at −5.89 eV, so neither is given as a value.", "Within 1.5 eV of the Fermi level the density of states, per eV and atom and averaged over about 0.1 eV, is highest (0.99) at −1.40 eV. Within 1.5 eV of the Fermi level it is lowest (0.22) at +0.40 eV."]}, "run_times": {"this_property": ["Our DFT code, r²SCAN+rVV10 single point with density of states (12 atoms, 180 k-points, 1,254-point k-mesh for the density of states, spin-polarised): 2.2 min on 16 vCPUs (Intel Xeon)."]}}